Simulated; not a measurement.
{"formula": "Sr3Ga2P4", "space_group": "Pnnm", "property": "Seebeck coefficient against doping and temperature", "of": {"carriers": "electrons"}, "method": {"name": "Boltzmann equation at a constant relaxation time, on r²SCAN's bands with spin–orbit coupling and without rVV10", "program": "The DFT code and BoltzTraP2 26.3.1", "known_error": "In our tests on 18 doped crystals with gaps under 1 eV in r²SCAN, it missed 76 measured coefficients by 24 μV/K in the median, and nine in ten by under 100. Our checks add no k-points between the lines that a note describes, so a value can occasionally be off by several times what they show, above all where many bands cross near an edge, as in a supercell."}, "notes": ["Each mass is that of one parabolic band with as many electrons and the same conductivity or Seebeck coefficient. Those are of the electrons alone, and count the undoped crystal's own among them.", "While one sign of carrier conducts, the coefficient depends on how the relaxation time changes with energy, and not on its length. The second set of values has scattering in proportion to the density of states, which in doped crystals missed measurements by more, nearly always falling short, and sometimes had the wrong sign.", "The highest power factor is sought among the dopings of 10¹⁷ to 10²¹ per cm³ that give the coefficient the carriers' own sign, and leave the Fermi level within 0.5 eV of the gap.", "Doping only moves the Fermi level in the static crystal's bands, which is crude at 10²¹ per cm³. Phonon drag and polarons are left out, and whether the crystal can be so doped or so heated isn't calculated."], "caution": "Some of these results are doubtful; see the notes after them.", "values": {"net_doping_per_cm3": [1e+18, 1e+19, 1e+20, 1e+21], "seebeck_coefficient_microvolt_per_K": {"300 K": [-490, -295, -120, -17], "600 K": [-571, -374, -182, -30], "900 K": [-390, -410, -219, -44]}, "seebeck_coefficient_with_scattering_by_density_of_states_microvolt_per_K": {"300 K": [-436, -244, -94, -21], "600 K": [-534, -338, -157, -37], "900 K": [-394, -384, -197, -47]}, "seebeck_coefficient_by_axis_microvolt_per_K": {"a": {"300 K": [-502, -306, -120, 18], "600 K": [-568, -370, -173, 16], "900 K": [-466, -397, -200, 3]}, "b": {"300 K": [-476, -280, -107, 13], "600 K": [-551, -357, -167, null], "900 K": [null, -379, -198, null]}, "c": {"300 K": [-490, -295, -121, -20], "600 K": [-572, -376, -184, -34], "900 K": [-410, -414, -222, -48]}}, "conductivity_over_relaxation_time_1e18_per_ohm_m_s": {"300 K": [0.08, 0.79, 7.6, 56], "600 K": [0.075, 0.74, 7.2, 54], "900 K": [0.12, 0.7, 6.8, 52]}, "conductivity_over_relaxation_time_by_axis_1e18_per_ohm_m_s": {"a": {"300 K": [0.02, 0.2, 2.1, 9.0], "600 K": [0.02, 0.2, 1.9, 8.3], "900 K": [0.027, 0.18, 1.7, 7.7]}, "b": {"300 K": [0.016, 0.16, 1.4, 5.8], "600 K": [0.013, 0.13, 1.2, 5.4], "900 K": [0.026, 0.11, 1.1, 5.0]}, "c": {"300 K": [0.2, 2.0, 19, 150], "600 K": [0.19, 1.9, 19, 150], "900 K": [0.29, 1.8, 18, 140]}}, "undoped_seebeck_coefficient_microvolt_per_K": {"600 K": -156, "900 K": -146}, "undoped_seebeck_coefficient_with_scattering_by_density_of_states_microvolt_per_K": {"600 K": -166, "900 K": -186}, "undoped_seebeck_coefficient_by_axis_microvolt_per_K": {"a": {"600 K": -530, "900 K": -322}, "b": {"600 K": 365, "900 K": 235}, "c": {"600 K": -204, "900 K": -180}}, "undoped_conductivity_over_relaxation_time_1e18_per_ohm_m_s": {"600 K": 0.0037, "900 K": 0.085}, "undoped_conductivity_over_relaxation_time_by_axis_1e18_per_ohm_m_s": {"a": {"600 K": 0.00071, "900 K": 0.017}, "b": {"600 K": 0.0013, "900 K": 0.027}, "c": {"600 K": 0.0091, "900 K": 0.21}}, "undoped_carriers_of_each_sign_per_cm3": {"600 K": 2.9e+16, "900 K": 7.5e+17}, "fermi_level_above_the_conduction_band_bottom_eV": {"300 K": [-0.08, -0.02, 0.07, 0.39], "600 K": [-0.22, -0.1, 0.05, 0.39], "900 K": [-0.35, -0.19, 0.0, 0.39]}, "conductivity_mass_in_electron_masses": {"300 K": [0.35, 0.35, 0.37, 0.5], "600 K": [0.38, 0.38, 0.39, 0.52], "900 K": [0.4, 0.4, 0.41, 0.54]}, "seebeck_mass_in_electron_masses": {"300 K": [0.97, 0.98, 0.97, 0.55], "600 K": [0.92, 0.92, 0.89, 0.51], "900 K": [0.84, 0.84, 0.81, 0.49]}, "highest_power_factor_over_relaxation_time_1e10_W_per_m_K2_s": {"300 K": 11, "600 K": 24, "900 K": 35}, "doping_at_that_power_factor_per_cm3": {"300 K": 7e+19, "600 K": 1e+20, "900 K": 2e+20}, "seebeck_coefficient_at_that_power_factor_microvolt_per_K": {"300 K": -146, "600 K": -161, "900 K": -169}, "gap_of_these_bands_eV": 0.8}, "structure": {"cell": {"a": 6.853, "b": 15.832, "c": 4.104}, "sites": [["Sr", "2a", 0, 0, 0], ["Sr", "4g", 0.297, 0.2006, 0], ["Ga", "4g", 0.1258, 0.4176, 0], ["P", "4g", 0.219, 0.5634, 0], ["P", "4g", 0.2601, 0.841, 0]], "relaxed_in": "r²SCAN+rVV10", "starting_structure": "a calculated one from the Open Quantum Materials Database"}, "ground_state": {"method": "r²SCAN+rVV10", "program": "dft", "energy_above_hull_meV_per_atom": 25, "magnetic_order": "none"}, "notes_on_the_results": {"notes": ["The undoped crystal's own electrons and holes change the coefficient by 10 μV/K or more up to 10¹⁸ per cm³ at 900 K, and the second set's often at heavier doping and lower temperature too. Those values hang on the gap, and on giving electrons and holes the same relaxation time. r²SCAN usually makes a gap too narrow. HSE06 gives these bands a gap of 1.20 eV.", "The bands have a gap of 0.80 eV, against a gap of 0.81 eV without spin–orbit coupling.", "The sums count the calculated bands' states within 1.2 eV of the band edges, with BoltzTraP2's limit on the Fermi function's argument (fd._FD_XMAX) set to 60. For the second set, our script finds the mean squared velocity at each energy in bins of 0.005 meV, on up to eight randomly shifted k-meshes.", "BoltzTraP2 interpolated the bands from 301 k-points that symmetry leaves distinct, and misses further points near the edges by about 1 meV. The crystal's lattice planes lie up to 15.8 Å apart, so each k-point near a band edge was put on a line of 16 across the zone, at right angles to those planes. As a check, the sums were repeated with lines of half as many, and with a Fourier series that is smoother from one line to the next, each time with other random shifts. That changes the given tables of Seebeck coefficients and conductivities by 5% or less, with a coefficient's size taken as at least 86 μV/K and at most 500. Any that it changes by over 5%, or doesn't give, is null, as is an axis's coefficient wherever its conductivity is. So is any mass or power factor that rests on one, or itself changes by over 10%, or whose best doping isn't settled.", "The undoped values hang on the gap, and the coefficient above all on the assumption that electrons and holes have the same relaxation time. At 600 K they hold only for a perfect crystal, since a real one's defects can outnumber so few carriers. At 300 K so few carriers cross the gap that they aren't given.", "The values without an axis are for grains of all orientations side by side. It can conduct under 5% as well along b as it does at best, so the coefficient there is of little use, and a few carriers of the other sign can set it.", "The remaining notes are on the crystal's structure and ground state.", "The crystal lies 25 meV per atom above another structure of this formula, one from the Materials Project in space group C2/c.", "At its size, the gap in r²SCAN+rVV10 is typically 20 to 40% too narrow, by our tests, and can be under half the real one."]}, "run_times": {"this_property": ["r²SCAN single point, 2 runs (18 atoms): 11 s (24 k-points) and 23 s (100 k-points) on 4 vCPUs (AMD EPYC).", "r²SCAN single point with band energies (18 atoms, 48 k-points, bands at 90 k-points): 19 s on 16 vCPUs (AMD EPYC).", "r²SCAN single point with band energies (18 atoms, 48 k-points, bands at 16 k-points): 23 s on 4 vCPUs (AMD EPYC).", "r²SCAN+SOC single point with band energies, 3 runs (18 atoms, 48 k-points): from 24 s (bands at 46 k-points) to 92 s (bands at 70 k-points) on 16 vCPUs, summing to 2.5 min.", "r²SCAN+SOC single point with band energies (18 atoms, 48 k-points, bands at 188 k-points): 3.8 min on 16 vCPUs (Intel Xeon).", "BoltzTraP2, band interpolation and Boltzmann transport, 3 runs (18 atoms, 14 bands): from 8 s (163 irreducible k-points) to 15 s (301 irreducible k-points) on 4 vCPUs (AMD EPYC), summing to 38 s.", "Together these used 1.9 vCPU-hours."]}}